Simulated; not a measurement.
{"formula": "Y2Mo4O15", "space_group": "P2_1/c", "property": "an insulator's quasiparticle gap, as photoemission measures it", "method": {"name": "a repeat of G₀W₀, starting from the crystal as relaxed in r²SCAN", "program": "VASP 6.6.1", "settings": {"start": "r²SCAN"}, "as_run": ["G₀W₀ was repeated only on a coarser k-mesh and with the smaller bases, with no estimate of the repeat's own error. The corrections for finer meshes and for the largest basis are our DFT code's in both results, and are unchecked."], "by_quantity": ["band gap, least direct gap: G₀W₀ from r²SCAN"], "the_first_calculation_in_general": "One step of many-body perturbation theory corrects a starting functional's band edges for screened exchange and correlation. Excitons, phonons and spin–orbit coupling, which usually lower absorption edges, are left out. Started from r²SCAN it averaged 0.1 eV above 24 simple solids' measured gaps, and started from HSE06 0.3, scattering by 0.2. From r²SCAN, shallow filled d levels left gaps too narrow, by 1.4 eV in CuCl and 0.5 in ZnO, probably partly because our basis is incomplete. Our DFT code calculates the quasiparticle levels. Our own scripts extrapolate them in plane waves and k-points, interpolate the corrections onto the crystal's denser bands, and for heavy atoms may estimate spin–orbit coupling from its effect in r²SCAN."}, "notes": ["VASP repeated G₀W₀ from r²SCAN on the ground state's structure, with its own PAW files, on 2 k-points. VASP also repeated the runs that extrapolate the basis, up to a cutoff of 165 eV in the screening, on a coarse mesh. The corrections for finer meshes and higher cutoffs are our DFT code's."], "caution": "Some of these results are doubtful; see the notes after them.", "structure": {"cell": {"a": 6.818, "b": 9.605, "c": 10.587, "beta": 105.27}, "sites": [["Y", "4e", 0.2892, 0.0231, 0.7246], ["Mo", "4e", 0.1196, 0.0962, 0.1551], ["Mo", "4e", 0.4195, 0.7435, 0.9893], ["O", "2a", 0, 0, 0], ["O", "4e", 0.0523, 0.0292, 0.2914], ["O", "4e", 0.1108, 0.2227, 0.6461], ["O", "4e", 0.2557, 0.6352, 0.3843], ["O", "4e", 0.2814, 0.6529, 0.0821], ["O", "4e", 0.3767, 0.0567, 0.1812], ["O", "4e", 0.3802, 0.168, 0.9006], ["O", "4e", 0.4791, 0.1266, 0.6039]], "relaxed_in": "r²SCAN", "starting_structure": "a measured one from the Crystallography Open Database"}, "values": {"band_gap_by_G₀W₀_from_r²SCAN_in_eV": 5.73, "least_direct_gap_by_G₀W₀_from_r²SCAN_in_eV": 5.78, "excess_of_the_least_direct_gap_over_the_band_gap_by_G₀W₀_from_r²SCAN_in_eV": 0.05}, "notes_on_the_results": {"notes": ["Band gap by G₀W₀: 5.73 eV with VASP's runs in place of those of our DFT code, against 5.75 from our DFT code alone. The least direct gap is 5.78 eV, against 5.81.", "G₀W₀ was repeated only on a coarser k-mesh and with the smaller bases, with no estimate of the repeat's own error. The corrections for finer meshes and for the largest basis are our DFT code's in both results, and are unchecked."]}, "run_times": {"this_calculation": ["VASP, G₀W₀@r²SCAN quasiparticle energies with their ground state, 3 runs (42 atoms, 2 k-points): from 36 min (1,680 bands, 100 eV screening cutoff) to 70 min (3,360 bands, 165 eV screening cutoff) on 60 vCPUs, summing to 2.9 h."]}}